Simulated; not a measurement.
{"formula": "Ca2HfRuO6", "space_group": "P2_1/c", "property": "phonon spectrum", "method": {"name": "harmonic phonons by finite displacements in r²SCAN", "program": "Our DFT code for the forces and phonopy 4.13 for the interpolation, with our own scripts for the force constants and sums", "known_error": "In our tests of r²SCAN, 11 of 136 crystals with a measured structure had an imaginary mode, and in 7 crystals whose lowest mode was at 20i to 73i cm⁻¹, VASP's lay within 9 cm⁻¹ of it."}, "notes": ["The force constants are from frozen waves at 8 distinct wavevectors, on a superlattice that is at least 10 Å across.", "The electrons are smeared by 0.15 eV, which weakens any anomaly that comes from the Fermi surface.", "The zone's boundary is listed only where a wave doubles the cell.", "The k-points can move a metal's low modes far: in our tests a denser mesh raised one by half in one metal, and made a large imaginary one real in another.", "The spectrum is that of this magnetic state, and weak moments that the real metal lacks could hide an instability.", "The dispersion's lines are in the reciprocal axes of the conventional cell, and run from Γ up to the wave that doubles the primitive cell. A point with * is interpolated, which is least sure for the lowest branches, and can make a real mode imaginary.", "A negative frequency is an imaginary one.", "Wavevectors q are in the reciprocal axes of the conventional cell.", "The values leave out spin–orbit coupling.", "The remaining notes are on the crystal's structure and ground state.", "Without a U, r²SCAN can turn an insulating oxide or halide with moments into a metal.", "The magnetic orders were compared without spin–orbit coupling, which is strong on Ru, and can change which is lowest.", "r²SCAN can give a metal moments that are too large, or that the real one lacks, and can choose the wrong order."], "caution": "Some of these results are doubtful; see the notes after them.", "values": {"has_imaginary_modes": true, "most_imaginary_frequency_cm-1": -401, "most_imaginary_at": "q = (0, 1/2, 1/2)", "highest_frequency_cm-1": 784, "optical_frequencies_at_gamma_cm-1": [96, 105, 134, 143, 153, 153, 168, 169, 171, 173, 182, 186, 196, 206, 210, 211, 217, 228, 229, 234, 237, 243, 268, 274, 279, 289, 295, 304, 304, 304, 317, 336, 339, 349, 357, 367, 377, 388, 407, 411, 412, 418, 421, 449, 451, 463, 526, 533, 542, 543, 545, 552, 567, 623, 634, 748, 784], "frequencies_at_zone_boundary_cm-1": {"q = (0, 1/2, 1/2)": [-401, -401, 95, 95, 109, 109, 124, 124, 126, 126, 145, 145, 185, 185, 189, 189, 204, 204, 216, 216, 217, 217, 233, 233, 245, 245, 250, 250, 284, 284, 290, 290, 317, 317, 334, 334, 349, 349, 355, 355, 394, 394, 404, 404, 421, 421, 429, 429, 465, 465, 580, 580, 585, 585, 589, 589, 613, 613, 773, 773], "q = (1/2, 0, 0)": [-230, -98, 90, 100, 111, 114, 126, 127, 134, 135, 141, 161, 165, 169, 184, 190, 206, 207, 207, 218, 218, 228, 230, 233, 237, 250, 251, 254, 278, 283, 283, 284, 309, 332, 337, 342, 355, 364, 364, 366, 378, 394, 397, 411, 411, 415, 423, 441, 474, 475, 577, 581, 583, 585, 588, 591, 615, 619, 772, 774], "q = (1/2, 1/2, 0)": [-212, -212, 101, 101, 106, 106, 119, 119, 139, 139, 145, 145, 156, 156, 176, 176, 189, 189, 216, 216, 219, 219, 227, 227, 236, 236, 256, 256, 274, 274, 283, 283, 330, 330, 349, 349, 365, 365, 373, 373, 378, 378, 389, 389, 420, 420, 451, 451, 466, 466, 532, 532, 542, 542, 602, 602, 620, 620, 763, 763], "q = (0, 1/2, 0)": [-196, -196, 94, 94, 105, 105, 120, 120, 140, 140, 151, 151, 178, 178, 186, 186, 192, 192, 201, 201, 226, 226, 240, 240, 242, 242, 264, 264, 278, 278, 294, 294, 310, 310, 332, 332, 353, 353, 360, 360, 393, 393, 403, 403, 420, 420, 442, 442, 462, 462, 540, 540, 583, 583, 586, 586, 618, 618, 768, 768], "q = (0, 0, 1/2)": [65, 65, 73, 73, 130, 130, 139, 139, 159, 159, 170, 170, 175, 175, 188, 188, 196, 196, 213, 213, 227, 227, 244, 244, 266, 266, 271, 271, 283, 283, 304, 304, 313, 313, 326, 326, 357, 357, 369, 369, 400, 400, 410, 410, 429, 429, 438, 438, 483, 483, 530, 530, 545, 545, 601, 601, 627, 627, 771, 771], "q = (1/2, 1/2, 1/2)": [86, 86, 92, 92, 136, 136, 136, 136, 143, 143, 156, 156, 160, 160, 193, 193, 195, 195, 205, 205, 213, 213, 238, 238, 243, 243, 261, 261, 269, 269, 312, 312, 331, 331, 345, 345, 362, 362, 372, 372, 390, 390, 413, 413, 451, 451, 453, 453, 467, 467, 530, 530, 543, 543, 545, 545, 618, 618, 760, 760], "q = (1/2, 0, 1/2)": [87, 87, 100, 100, 119, 119, 135, 135, 144, 144, 154, 154, 165, 165, 194, 194, 210, 210, 215, 215, 224, 224, 239, 239, 253, 253, 257, 257, 268, 268, 299, 299, 324, 324, 334, 334, 357, 357, 373, 373, 377, 377, 398, 398, 440, 440, 455, 455, 459, 459, 541, 541, 579, 579, 585, 585, 623, 623, 770, 770]}, "dispersion_cm-1": {"(ζ, 0, 0)": {"ζ = 0": [0, 0, 0, 96, 105, 134, 143, 153, 153, 168, 169, 171, 173, 182, 186, 196, 206, 210, 211, 217, 228, 229, 234, 237, 243, 268, 274, 279, 289, 295, 304, 304, 304, 317, 336, 339, 349, 357, 367, 377, 388, 407, 411, 412, 418, 421, 449, 451, 463, 526, 533, 542, 543, 545, 552, 567, 623, 634, 748, 784], "ζ = 1/4*": [-40, 59, 90, 96, 105, 127, 129, 135, 146, 148, 160, 163, 165, 169, 188, 191, 192, 206, 209, 217, 220, 229, 236, 248, 251, 259, 261, 266, 277, 282, 287, 302, 321, 322, 332, 336, 352, 358, 367, 374, 376, 395, 397, 398, 413, 428, 442, 455, 459, 478, 551, 553, 562, 565, 582, 593, 616, 625, 765, 778], "ζ = 1/2": [-230, -98, 90, 100, 111, 114, 126, 127, 134, 135, 141, 161, 165, 169, 184, 190, 206, 207, 207, 218, 218, 228, 230, 233, 237, 250, 251, 254, 278, 283, 283, 284, 309, 332, 337, 342, 355, 364, 364, 366, 378, 394, 397, 411, 411, 415, 423, 441, 474, 475, 577, 581, 583, 585, 588, 591, 615, 619, 772, 774]}, "(0, ζ, 0)": {"ζ = 0": [0, 0, 0, 96, 105, 134, 143, 153, 153, 168, 169, 171, 173, 182, 186, 196, 206, 210, 211, 217, 228, 229, 234, 237, 243, 268, 274, 279, 289, 295, 304, 304, 304, 317, 336, 339, 349, 357, 367, 377, 388, 407, 411, 412, 418, 421, 449, 451, 463, 526, 533, 542, 543, 545, 552, 567, 623, 634, 748, 784], "ζ = 1/4*": [-60, 52, 76, 104, 104, 115, 117, 124, 149, 152, 156, 162, 168, 172, 182, 183, 189, 201, 202, 214, 224, 229, 231, 245, 254, 264, 265, 270, 277, 286, 291, 299, 312, 322, 326, 333, 342, 364, 371, 374, 388, 390, 402, 413, 414, 424, 437, 439, 456, 474, 540, 542, 556, 560, 571, 594, 620, 628, 770, 771], "ζ = 1/2": [-196, -196, 94, 94, 105, 105, 120, 120, 140, 140, 151, 151, 178, 178, 186, 186, 192, 192, 201, 201, 226, 226, 240, 240, 242, 242, 264, 264, 278, 278, 294, 294, 310, 310, 332, 332, 353, 353, 360, 360, 393, 393, 403, 403, 420, 420, 442, 442, 462, 462, 540, 540, 583, 583, 586, 586, 618, 618, 768, 768]}, "(0, 0, ζ)": {"ζ = 0": [0, 0, 0, 96, 105, 134, 143, 153, 153, 168, 169, 171, 173, 182, 186, 196, 206, 210, 211, 217, 228, 229, 234, 237, 243, 268, 274, 279, 289, 295, 304, 304, 304, 317, 336, 339, 349, 357, 367, 377, 388, 407, 411, 412, 418, 421, 449, 451, 463, 526, 533, 542, 543, 545, 552, 567, 623, 634, 748, 784], "ζ = 1/4*": [36, 38, 67, 88, 96, 137, 146, 149, 157, 162, 169, 177, 178, 181, 186, 190, 194, 201, 210, 223, 224, 227, 231, 252, 253, 265, 270, 276, 288, 290, 299, 303, 306, 320, 331, 333, 355, 359, 363, 382, 383, 402, 408, 422, 423, 426, 435, 448, 465, 513, 527, 533, 543, 549, 572, 592, 624, 633, 757, 780], "ζ = 1/2": [65, 65, 73, 73, 130, 130, 139, 139, 159, 159, 170, 170, 175, 175, 188, 188, 196, 196, 213, 213, 227, 227, 244, 244, 266, 266, 271, 271, 283, 283, 304, 304, 313, 313, 326, 326, 357, 357, 369, 369, 400, 400, 410, 410, 429, 429, 438, 438, 483, 483, 530, 530, 545, 545, 601, 601, 627, 627, 771, 771]}}, "density_of_states": {"bin_width_cm-1": 40, "percent_of_modes": [0, 1, 7, 9, 10, 11, 9, 6, 8, 8, 6, 6, 0, 4, 5, 4, 0, 0, 0, 3], "percent_imaginary": 2.0}, "mean_frequency_cm-1": null, "zero_point_energy_meV_per_atom": null, "vibrational_entropy_J_per_K_mol_atoms": null, "isochoric_heat_capacity_J_per_K_mol_atoms": null}, "structure": {"cell": {"a": 5.472, "b": 5.635, "c": 9.457, "beta": 124.37}, "sites": [["Ca", "4e", 0.2677, 0.0548, 0.7526], ["Hf", "2a", 0, 0, 0], ["Ru", "2d", 0.5, 0, 0.5], ["O", "4e", 0.1596, 0.028, 0.2561], ["O", "4e", 0.2546, 0.6994, 0.0482], ["O", "4e", 0.3518, 0.2058, 0.0501]], "relaxed_in": "r²SCAN", "starting_structure": "a calculated one from the Alexandria database"}, "ground_state": {"method": "r²SCAN", "program": "our DFT code", "energy_above_hull_meV_per_atom": 25, "magnetic_order": "ferromagnetic"}, "notes_on_the_results": {"notes": ["The imaginary modes weren't calculated again with more k-points, although too few can make one where the bands are steep.", "There are imaginary modes at 4 of the 8 wavevectors that were calculated. The lowest calculated mode is 401i cm⁻¹ at q = (0, 1/2, 1/2). It has 88% of its kinetic energy on O. O moves furthest. So in r²SCAN the crystal would distort at 0 K, but that functional can invent such a mode in a magnetic metal. In our test it gave a stable ferromagnet (hcp Co) a mode of about 250i cm⁻¹ in two codes, where PBEsol has a real one at 266 cm⁻¹.", "The sums over the modes don't count as values, since they need every mode to be real. With every imaginary mode, which is 2.0% of all, taken as a real one of the same size, the sums over the zone give a mean frequency of 322 cm⁻¹, a zero-point energy of 59.9 meV per atom, and at 298 K an entropy of 20.6 and a heat capacity of 20.0 J/(K·mol of atoms). The lowest gap in the spectrum runs from 636 to 748 cm⁻¹.", "It's calculated as a metal, without LO–TO splitting, so if the real crystal has a gap, the top of each band of modes may be too low.", "The forces are those of its calculated ferromagnetic order at 0 K.", "The remaining notes are on the crystal's structure and ground state.", "The gap depends on the magnetic order: on the k-points of the final runs in r²SCAN, an order with opposed spins at +8.0 meV per Ru has a gap of about 0.3 eV, where the given order has none."]}, "run_times": {"this_property": ["Our DFT code, r²SCAN single point, 145 runs (spin-polarised): from 35 s (20 atoms, 192 k-points) to 4.0 min (40 atoms, 96 k-points) on 16 vCPUs (AMD EPYC), summing to 6.0 h.", "phonopy, phonon spectrum and thermal properties from given force constants (20 atoms): 2 s on 4 vCPUs (Intel Xeon).", "phonopy, phonon density of states from given force constants (20 atoms): 1 s on 4 vCPUs (Intel Xeon).", "phonopy, phonon dispersion from given force constants (20 atoms): 1 s on 4 vCPUs (Intel Xeon).", "Together these used 96 vCPU-hours."]}}